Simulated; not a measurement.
{"formula": "La6CoNiAg2", "space_group": "R-3", "property": "plasma frequency and Fermi velocity", "method": {"name": "r²SCAN", "program": "The DFT code and BoltzTraP2 26.3.1", "known_error": "In our tests on 28 metals, its plasma frequencies missed the measured ones by 13% in the median and were mostly too high, most of all in the magnets Fe and FeSn, at 1.7 and 2.6 times the measured."}, "notes": ["BoltzTraP2 interpolated the bands from 980 irreducible k-points. The sums over the Fermi surface are at 300 K, without spin–orbit coupling. The plasma frequency is Drude's, unscreened. All electrons are taken to have one mean free path λ, which isn't calculated. Correlations that make electrons heavier are left out.", "The remaining notes are on the crystal's structure and ground state.", "r²SCAN puts the magnetic metals Cr, Fe and Co too low in energy beside many of their compounds, so one that has been made can seem unstable, most of all where that element is among its competing phases."], "values": {"plasma_frequency_eV": 2.47, "rms_fermi_velocity_1e5_m_per_s": 2.53, "resistivity_times_mean_free_path_1e-16_ohm_m2": 22.3, "lowest_plasma_frequency_eV": 2.16, "highest_plasma_frequency_eV": 2.61, "resistivity_times_mean_free_path_along_best_axis_1e-16_ohm_m2": 20.3, "resistivity_times_mean_free_path_along_worst_axis_1e-16_ohm_m2": 27.8}, "structure": {"cell": {"a": 7.684, "c": 17.44}, "sites": [["La", "18f", 0.0064, 0.407, 0.7496], ["Co", "3a", 0, 0, 0], ["Ni", "3b", 0, 0, 0.5], ["Ag", "6c", 0, 0, 0.2507]], "relaxed_in": "r²SCAN", "starting_structure": "a calculated one from the Alexandria database"}, "ground_state": {"method": "r²SCAN", "program": "dft", "energy_above_hull_meV_per_atom": 86, "magnetic_order": "none"}, "notes_on_the_results": {"notes": ["The plasma frequency is 2.61 eV in the ab plane and 2.16 along c, with a root mean square of 2.47. On their own k-mesh, these sums have 1.08 states per eV and atom at the Fermi level.", "The resistivity times λ is 20.3 × 10⁻¹⁶ Ω m² in the ab plane and 27.8 along c, with a harmonic mean of 22.3."]}, "run_times": {"this_property": ["r²SCAN single point with band energies, 7 runs (10 atoms, 162 k-points): from 12 s (bands at 56 k-points) to 75 s (bands at 320 k-points) on 16 vCPUs, summing to 4.2 min.", "BoltzTraP2, band interpolation and Boltzmann transport, 4 runs (10 atoms, 8 bands): from 4 s (56 irreducible k-points) to 9 s (980 irreducible k-points) on 4 vCPUs (AMD EPYC), summing to 23 s.", "Together these used 70 vCPU-minutes."]}}